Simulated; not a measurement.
{"formula": "LuAgO2", "space_group": "R-3m", "property": "surface energy and band edges", "of": {"face": "(0 0 0 1)", "termination": "half a plane of Ag, with O at 2.07 Å beneath it as cut"}, "method": {"name": "r²SCAN on a slab, with HSE06 for the band edges that are marked so", "program": "dft", "known_error": "In our tests on ten faces, ionisation energies were on average 0.4 eV off in HSE06 and 0.8 in r²SCAN, and up to 1.1 and 1.7 too low (MgO), and seven faces' affinities 0.3 and 0.4 eV off on average, and up to 0.9 and 1.2; the surface energy is untested."}, "notes": ["The band edges are the crystal's own, and leave out the face's states in the gap.", "The cut leaves half of one plane on each side, and a face that ends in a whole plane can have very different values.", "The cut breaks 10.0 Ag–O (2.07 Å) bonds per nm², for the two new faces together.", "The slab is bare and stoichiometric. A learned potential (PET-OMat) chose its cut and starting positions, from which r²SCAN relaxed it, with its middle held. A reconstruction may have been missed.", "The remaining notes are on the crystal's structure and ground state.", "r²SCAN puts Cu's and Ag's filled d levels too high, so such a compound's gap is typically 0.8 to 1.5 eV too narrow, and can close."], "caution": "Some of these results are doubtful; see the notes after them.", "values": {"surface_energy_J_per_m2": 1.22, "ionisation_energy_eV": 4.22, "electron_affinity_eV": 1.74, "ionisation_energy_hse06_eV": 4.64, "electron_affinity_hse06_eV": 1.14, "gap_at_face_eV": 1.31, "empty_surface_states_below_conduction_bottom_eV": 1.17, "tensile_surface_stress_averaged_over_directions_N_per_m": 0.4, "outer_atoms_move_out_from_slab_middle_A": {"Ag": -0.69}}, "structure": {"cell": {"a": 3.4, "c": 18.7}, "sites": [["Ag", "3a", 0, 0, 0], ["Lu", "3b", 0, 0, 0.5], ["O", "6c", 0, 0, 0.1106]], "relaxed_in": "r²SCAN", "starting_structure": "a calculated one from the Materials Project", "slab": {"atoms": 32, "thickness_A": 24.9, "surface_cell": {"a": 3.4, "b": 5.89, "gamma": 90.0}}}, "ground_state": {"method": "r²SCAN", "program": "dft", "energy_above_hull_meV_per_atom": 0, "magnetic_order": "none"}, "notes_on_the_results": {"notes": ["Relaxing moves Ag atoms by up to 1.9 Å, so the values are of a face that has rearranged, and may no longer end as it was cut."]}, "run_times": {"this_property": ["The learned potential PET-OMat, first guess at the structure, which DFT may not use (4 atoms): 8 s on 4 vCPUs (Intel Xeon).", "The learned potential PET-OMat, screening and relaxations of candidate slabs, 3 runs (at most 128 atoms): from 32 s (1 face) to 3.4 min (12 faces) on 16 vCPUs (AMD EPYC), summing to 5.6 min.", "r²SCAN relaxation in a fixed cell, 6 runs (cell with vacuum): from 14 s (24 atoms, 15 k-points, 6 steps) to 50 s (80 atoms, 6 k-points, 4 steps) on 16 vCPUs (Intel Xeon), summing to 2.7 min.", "r²SCAN single point, 7 runs: from 8 s (4 atoms, 216 k-points) to 43 s (24 atoms, 24 k-points, cell with vacuum) on 4 vCPUs (Intel Xeon), summing to 2.5 min.", "r²SCAN single point, 5 runs (cell with vacuum): from 11 s (32 atoms, 24 k-points) to 82 s (80 atoms, 9 k-points) on 16 vCPUs, summing to 3.2 min.", "r²SCAN single point with band energies, 3 runs (cell with vacuum): from 50 s (32 atoms, 24 k-points, bands at 28 k-points) to 3.1 min (80 atoms, 9 k-points, bands at 20 k-points) on 16 vCPUs (Intel Xeon), summing to 5.0 min.", "r²SCAN single point with band energies, 2 runs (4 atoms, bands at 1 k-point): 5 s (196 k-points) and 5 s (108 k-points) on 4 vCPUs (Intel Xeon).", "HSE06 single point with band energies (4 atoms, 196 k-points, bands at 3 k-points): 6 s on 16 vCPUs (AMD EPYC).", "HSE06 single point, 3 runs (cell with vacuum): from 38 s (24 atoms, 12 k-points) to 2.7 min (56 atoms, 4 k-points) on 16 vCPUs (Intel Xeon), summing to 4.3 min.", "Together these used 5.8 vCPU-hours.", "These runs were for 3 cuts of its faces together."]}}